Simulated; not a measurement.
{"formula": "Hg3VTe2F6", "space_group": "C2/m", "property": "magnetic ground state among collinear orders", "method": {"name": "r²SCAN+U (U = 1 eV on V)", "program": "dft", "known_error": "On oxides and halides with a U in our tests, it told rightly whether a magnet has a net moment or is an antiferromagnet in 158 of 184, missed measured ordered moments by 0.3 μB on average, and gave an order to 10 of 11 that really have none. Its competing phases and elements may have used any of our builds. Put on one zero, their energies agreed within 0.13 meV per atom in nine of ten, but about one magnetic run in fifty ended in another state."}, "notes": ["The moments are spins alone, and a site's is that within a sphere whose radius is about 0.4 of its atom's shortest bond.", "The values with spin–orbit coupling rest on a further run, with no atom moved and the spins started along c. All the others leave it out.", "In our tests on five chlorides and bromides, the gap in r²SCAN with a U was up to 1.5 eV too narrow. We have tested no fluoride, whose gap may be several eV too narrow.", "A U can give moments to a compound with one d electron that really has none, as it does the metal SrVO₃, and VO₂, whose ions really pair."], "caution": "Some of these results are doubtful; see the notes after them.", "structure": {"cell": {"a": 13.474, "b": 7.144, "c": 5.197, "beta": 100.92}, "sites": [["Hg", "2a", 0, 0, 0], ["Hg", "4f", 0.25, 0.25, 0.5], ["V", "2d", 0, 0.5, 0.5], ["Te", "4i", 0.2012, 0, 0.1134], ["F", "4i", 0.3963, 0, 0.6953], ["F", "8j", 0.0677, 0.312, 0.7059]], "relaxed_in": "r²SCAN+U (U = 1 eV on V)", "starting_structure": "a calculated one from the Alexandria database"}, "values": {"magnetic_order": "ferromagnetic", "kind_of_order_is_decided_in_this_method": false, "net_moment_μB_per_formula_unit": 1.0, "magnetisation_T": 0.047, "site_moments_μB": {"V": 0.79}, "with_spin_orbit": {"sizes_of_spin_moments_μB": {"V": 0.79}, "net_spin_moment_μB_per_formula_unit": 1.0}, "without_it_on_the_same_k_points": {"sizes_of_spin_moments_μB": {"V": 0.79}, "net_spin_moment_μB_per_formula_unit": 1.0}}, "ground_state": {"method": "r²SCAN+U", "program": "dft", "energy_above_hull_meV_per_atom": 0}, "notes_on_the_results": {"notes": ["The lowest orders that were compared lie within 1 meV per magnetic atom of each other, so in this method the crystal would order only below about 10 K, if at all, unless other pairs of spins couple more strongly.", "The magnetic order is undecided, since the lowest states are too close to rank with confidence. One of them has opposed spins and no net moment, and the values are for another.", "This is the lowest state found from seven collinear starts. With the full k-points, and relaxed only where that promised a gain, the best other state, in which the share of V–V pairs that are opposed is none at 5.20 Å, none at 7.14 Å and all at 7.63 Å, lies within 0.1 meV per V of it. The gap depends on the order: in r²SCAN+U and on the same k-points, another state, with opposed spins and no net moment, has a gap that is 0.08 eV wider.", "The electrons with a U may settle in several states, and this is the lowest that a search found in this cell."]}}